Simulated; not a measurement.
{"formula": "SrCa5Bi6", "space_group": "P2/m", "property": "optical response and colour of a metal", "method": {"name": "r²SCAN+rVV10", "program": "dft", "known_error": "In our tests on 21 metals, its reflectance near 633 nm missed the measured one by 4 percentage points in the median, but by 19 to 28 in copper, TiN and AuAl₂, and in an earlier test by 38 in VN."}, "notes": ["The spectrum is that of independent particles, without local fields or spin–orbit coupling. The free electrons' damping isn't calculated, but taken as 0.1 eV. The transitions between bands are smeared by 0.1 eV, and their lifetimes, which would smooth peaks and dips, are left out.", "A reflectance is a flat surface's at normal incidence, and the colour is that of its mirror reflection in daylight. They and ε are means over polarisations. The film is free-standing and has that mean ε, and the sunlight is AM1.5G. The sphere is far smaller than the wavelength, and a value for a range is a mean over photon energy. The dip is the lowest clear local minimum from 390 to 750 nm, and its place is only rough.", "The lowest plasmon is taken as the first energy at which ε₁ rises through zero with an ε₂ under 2, or under 5 if that zero is sharp. The strongest peak of energy loss can lie far higher. Over 8 eV ε₁ often grazes zero, so the plasmon can be many eV wide, and another zero could have counted. Its energy hasn't been tested against measurement."], "structure": {"cell": {"a": 5.592, "b": 8.029, "c": 8.429, "beta": 99.49}, "sites": [["Sr", "1a", 0, 0, 0], ["Ca", "1b", 0, 0.5, 0], ["Ca", "2m", 0.3565, 0, 0.673], ["Ca", "2n", 0.3558, 0.5, 0.6746], ["Bi", "2j", 0.5, 0.2569, 0], ["Bi", "4o", 0.1455, 0.2517, 0.3549]], "relaxed_in": "r²SCAN+rVV10", "starting_structure": "a calculated one from the Alexandria database"}, "values": {"unscreened_plasma_energy_of_free_electrons_eV": 3.87, "least_unscreened_plasma_energy_over_polarisations_eV": 2.41, "polarisation_of_plasmon_and_onset": "in the direction in which the crystal conducts best", "lowest_plasmon_eV": 13.09, "interband_onset_eV": null, "reflectance_percent": {"450 nm": 31, "550 nm": 47, "633 nm": 55, "650 nm": 55}, "permittivity_at_633_nm": {"ε1": -1.5, "ε2": 9.0}, "dip_in_reflectance": {"wavelength_nm": 430, "reflectance_percent": 30}, "interband_ε2": {"0.5 eV": 9.9, "0.75 eV": 6.2, "1 eV": 57, "1.25 eV": 25, "1.5 eV": 11, "2 eV": 8.6, "3 eV": 7.6, "5 eV": 7.7}, "plasmonic_quality_−ε1/ε2_at_633_nm": 0.17, "colour_CIELAB": {"L*": 74, "a*": 2, "b*": 18, "C*": 18}, "sunlight_absorbed_by_an_opaque_piece_percent": 47, "daylight_through_a_10_nm_film_percent": 48, "width_of_hyperbolic_range_eV": 1.03, "absorption_of_a_small_sphere_in_water_um2_per_um3": {"400 to 700 nm": 21, "700 to 1350 nm": 6.4}, "mean_interband_ε2_from_800_to_2500_nm": 23}, "ground_state": {"method": "r²SCAN+rVV10", "program": "dft", "energy_above_hull_meV_per_atom": 81, "magnetic_order": "none"}, "notes_on_the_results": {"notes": ["The free electrons' plasma energy is 3.87 eV (5.6 along b, 2.8 at 30° from a and 2.4 at 21° from c). The plasmon is given for light polarised in the direction in which the crystal conducts best. That polarisation's ε₁ first rises through zero at 2.26 eV, but with an ε₂ of 3.7 that is too damped to count as a plasmon. With such a loss a zero counts only if its width is under a fifth of its energy, and this one's width is 0.71 eV. The lowest zero that is sharp, or has little loss, is the plasmon at 13.09 eV.", "Up to 8 eV, the mean ε₂ of the transitions between bands has local peaks of 59 at 1.0 eV and 13 at 3.6 eV. For light polarised in the direction in which the crystal conducts best, the ε₂ of the transitions between bands is already over 1 at 0.3 eV, the lowest energy that is looked at, so no onset is given. A clear window, in which it stays under 1 just above the plasmon, is looked for only where the plasmon lies under 5 eV.", "At 633 nm, by axis, ε is −16 + 9.3i at 30° from c, −2.2 + 6.5i along b and 14 + 11i at 40° from a. Depending on the polarisation, the reflectance runs from 40 to 79%, a contrast of 39 points.", "Between 0.5 and 5 eV, a small sphere of it in water absorbs with its most prominent peak at 2.60 eV, where its cross-section for each volume is 30 μm² per μm³ and ε is −3.3 + 4.5i for the polarisation that absorbs most. By 5 eV that cross-section has risen further, to 71. The sphere's plasmon needs ε₁ near −3.5 and a small ε₂.", "From 1.07 eV to 2.10 eV the crystal is hyperbolic: ε₁ is negative for one polarisation and positive for another, and in both larger in size than ε₂. The loss matters least at 1.11 eV, where ε is −16 + 5.9i along b and 6.8 + 2.5i at 42° from a. Its lower end is set by the positive ε₁, and just beyond it ε is 6.9 + 23i at 39° from c. Its upper end is set by the positive ε₁, and just beyond it ε is 12 + 12i at 40° from a. The next widest such range is from 0.48 to 1.03 eV."]}, "run_times": {"this_property": ["r²SCAN+rVV10 single point with independent-particle optics (12 atoms, 160 k-points, 80-point k-mesh for the optics, 207 bands, k·p interpolation between the k-points): 57 s on 16 vCPUs (AMD EPYC)."]}}